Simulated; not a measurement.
{"material": "amorphous SiO₂/largely crystalline HfO₂ with an oxide layer of 50% Al and 50% Po", "family": "dipole layers between amorphous silica and largely crystalline hafnia", "design": {"dopant": "Al", "codopant": "Po", "share": 50}, "added_cations_1e14_per_cm2": {"Al": 3.63, "Po": 3.63}, "method": "Learned potentials made this structure. NEP89 quenched the two films, and PET-MAD relaxed them, and then, with every mass set to 25 u, melted the middle of the stack at 5000 K, held it at 3200 K for 4.5 ps, cooled it to 1400 K in 9 ps and then to 100 K, and relaxed it. r²SCAN at 500 eV (PAW, Γ point, dipole correction) then relaxed it for up to 12 steps, towards 0.12 eV/Å. Atoms tagged 0 stayed where the potentials put them, and those tagged 2 moved as one body. The undoped stacks' and crystalline oxides' values were calculated beforehand in the DFT code, with the same PAW files. A threshold shift is the vacuum step of a blank, which is the same stack with a layer of HfO₂, less this stack's.", "check_against_measurements": "This method missed its check: for six elements, differences between mean shifts were 0.32 V off, where 0.25 was allowed and predicting no change gives 0.44. That supports a large change's direction, and not its size. The other quantities are unchecked. Measured with Al alone, in other stacks: +40 mV for each 10¹⁴/cm² (Suarez-Segovia et al., IEEE Electron Device Letters), and +0.12 V for 0.56 nm of its oxide (Zheng et al., IEEE Transactions on Electron Devices, 2022). No measured shift was compared for Po.", "limits": "There is no silicon channel, gate metal or fixed charge, and the layer was put at the interface by hand. The potentials have no explicit long-range electrostatics. PET-MAD's energies favour large dipoles more than r²SCAN's do, so it probably exaggerates differences between layers. The slab's free faces can set its gap. The melt's height is fixed by an assumed volume for each oxide, which the added thickness mostly repeats.", "note": "This is one small glass. Its step scatters from glass to glass by 0.6 to 1.2 V, depending on the layer, so only the mean of many is a prediction. A state's shares are as the DFT code divides it among the atoms, and another division would give other shares.", "zero_of_the_shifts": "The blank only adds HfO₂ to HfO₂, which should shift nothing, yet its vacuum step lies 0.26 ± 0.05 V from that of the stack with no layer, for an unknown cause. So the zero of these shifts is unsure by about that much, and those from the blank were mostly more negative than the measured ones.", "threshold_shift_of_all_cells_V": {"mean": -0.625, "standard_error": 0.078, "cells": 123, "mean_from_the_stack_with_no_layer": -0.358}, "r2SCAN": {"vacuum_step_hafnia_less_silica_eV": 0.228, "slab_gap_eV": 1.982, "highest_filled_state_shares": {"O": 0.96, "Si": 0.0, "Hf": 0.04, "Al": 0.0, "Po": 0.0}, "lowest_empty_state_shares": {"O": 0.45, "Si": 0.03, "Hf": 0.0, "Al": 0.02, "Po": 0.5}, "threshold_shift_V": -1.689, "largest_force_left_eV_per_angstrom": 0.07, "dopants": {"Al": {"effective_coordination_number": 4.12, "oxygen_bond_angstrom": 1.8, "share_of_its_oxygens_on_Si": 0.18, "share_of_its_oxygens_on_Hf": 0.82}, "Po": {"effective_coordination_number": 3.45, "oxygen_bond_angstrom": 2.049, "share_of_its_oxygens_on_Si": 0.62, "share_of_its_oxygens_on_Hf": 0.31}}, "Si_O_Si_bridges": 40, "oxygens_on_one_Si": 16, "O_O_bonds": 0}, "structure_from_the_learned_potentials": {"cell_angstrom": [10.5, 10.5, 29.0], "elements": "O Si O O O O O O O O O O O Si Si Si O O Si Si O O O O Si Si O Si Si O Si O Si O O O O Si O Si Si O O O Si O O O O O Si O O O O O O O Si O Si O Si O O Si Si Si Si O O O Hf O O Hf Hf O O O O O O O O O O O O Hf O O O Hf O Hf O O O O O O Hf O Hf O O Hf Hf Hf O O Hf O O O Hf Hf O O O O Hf O Hf Hf O Hf O Hf O Hf O O Hf Hf O O O Hf O O O Hf Al O O Al O Al Po O Po O O O O O O O O Al O Po Po O", "tags": "0110011100010000110011011111000110010011100000101001011000011110001100111112112222211121222111121121222111221121222211221121212211222112221112121111111111111111111111", "positions_angstrom": [[9.02, 7.674, 6.12], [7.207, 8.147, 13.649], [3.676, 9.021, 12.649], [6.569, 7.898, 8.73], [5.704, 0.952, 7.772], [5.262, 4.725, 14.492], [5.441, 2.49, 18.138], [2.713, 1.87, 9.577], [7.184, 9.766, 6.183], [5.627, 4.313, 5.554], [6.888, 3.154, 7.439], [1.376, 3.398, 11.282], [9.786, 10.264, 6.08], [10.114, 6.482, 6.458], [3.222, 9.884, 6.401], [6.782, 3.162, 5.811], [9.901, 9.933, 11.921], [4.664, 0.242, 14.396], [4.653, 4.762, 6.82], [9.652, 3.538, 6.095], [3.158, 7.045, 10.877], [0.892, 5.957, 10.66], [3.261, 10.345, 7.953], [5.918, 2.926, 9.798], [6.578, 5.032, 13.586], [2.326, 6.157, 9.802], [1.26, 8.034, 12.458], [0.412, 6.054, 16.421], [9.175, 4.836, 8.717], [6.327, 1.685, 5.32], [5.993, 0.391, 6.248], [7.144, 10.179, 10.101], [4.055, 0.098, 12.922], [0.166, 2.249, 5.953], [3.303, 5.57, 6.396], [8.642, 7.952, 10.484], [5.41, 5.811, 7.786], [2.508, 6.942, 6.813], [1.794, 10.011, 10.283], [5.526, 4.112, 10.882], [7.756, 8.807, 9.447], [2.224, 7.022, 8.405], [3.272, 8.268, 6.32], [9.987, 6.098, 8.05], [8.67, 9.215, 6.611], [1.891, 0.118, 5.779], [8.666, 8.317, 14.261], [4.352, 3.371, 7.657], [7.768, 1.13, 12.32], [10.084, 5.055, 5.648], [0.534, 0.724, 6.483], [9.671, 4.184, 10.097], [1.067, 7.062, 6.101], [2.746, 1.06, 12.982], [6.479, 4.17, 12.203], [8.748, 9.251, 8.232], [8.274, 3.358, 5.239], [9.363, 3.619, 7.678], [5.638, 2.512, 8.245], [4.02, 3.619, 11.312], [6.751, 10.494, 11.65], [6.8, 6.608, 13.312], [0.217, 4.57, 11.262], [4.597, 10.316, 5.68], [0.81, 0.624, 8.112], [6.348, 6.304, 8.986], [2.738, 3.282, 10.366], [2.859, 7.634, 12.41], [2.168, 0.381, 9.002], [7.698, 5.417, 8.981], [5.576, 5.645, 10.29], [2.694, 4.63, 9.406], [9.151, 7.399, 18.92], [0.594, 6.28, 19.356], [3.964, 3.711, 16.366], [1.943, 0.704, 23.328], [1.861, 7.921, 19.424], [7.846, 7.633, 17.024], [3.692, 7.103, 23.76], [3.692, 9.91, 23.701], [7.191, 9.912, 23.708], [7.194, 1.853, 23.759], [3.693, 4.66, 23.706], [6.813, 0.325, 19.299], [0.528, 9.643, 15.426], [3.064, 6.21, 19.116], [8.932, 4.707, 21.752], [7.739, 8.512, 19.988], [8.941, 7.428, 21.945], [8.942, 0.706, 23.331], [5.441, 9.955, 21.747], [3.75, 3.552, 20.049], [4.666, 6.52, 16.421], [5.005, 9.816, 19.316], [0.064, 8.699, 20.089], [1.943, 5.955, 23.333], [0.123, 3.569, 20.112], [7.121, 3.328, 20.113], [8.931, 9.956, 21.747], [0.132, 1.643, 13.8], [7.19, 4.663, 23.714], [5.441, 4.707, 21.751], [5.444, 0.705, 23.332], [8.369, 5.662, 19.022], [6.001, 8.032, 16.678], [5.286, 7.895, 18.556], [3.692, 1.851, 23.758], [0.193, 3.291, 22.233], [3.373, 2.18, 17.636], [3.242, 5.175, 15.064], [1.94, 4.702, 21.75], [7.829, 0.067, 16.054], [3.694, 8.54, 22.23], [1.943, 2.176, 21.941], [5.443, 7.428, 21.947], [1.94, 9.951, 21.745], [5.997, 3.863, 16.402], [8.838, 3.794, 19.155], [0.19, 9.91, 23.698], [0.193, 7.103, 23.758], [5.615, 4.971, 18.318], [8.955, 1.61, 18.757], [0.193, 8.54, 22.228], [1.897, 3.686, 14.509], [7.192, 3.296, 22.235], [8.772, 10.306, 19.73], [7.194, 7.104, 23.761], [3.693, 3.292, 22.232], [1.904, 3.263, 18.154], [7.26, 1.421, 17.611], [0.194, 1.851, 23.757], [8.941, 5.957, 23.336], [5.445, 2.178, 21.947], [7.794, 3.381, 17.344], [9.216, 8.999, 16.076], [5.444, 5.956, 23.336], [8.943, 2.18, 21.944], [0.191, 4.661, 23.704], [2.166, 8.93, 17.739], [1.843, 4.571, 19.618], [2.019, 6.051, 16.38], [1.942, 7.425, 21.943], [3.645, 0.593, 18.805], [7.192, 8.545, 22.233], [4.532, 6.314, 18.231], [10.334, 7.402, 17.067], [6.883, 9.069, 12.379], [6.078, 0.173, 15.399], [3.16, 6.537, 13.55], [5.469, 3.714, 19.57], [9.797, 1.427, 11.974], [5.218, 0.518, 11.828], [9.826, 4.061, 14.792], [6.201, 8.773, 14.799], [9.317, 9.499, 18.05], [10.423, 5.982, 14.813], [5.459, 10.006, 17.028], [2.403, 1.19, 15.92], [9.891, 4.466, 12.62], [3.562, 8.675, 20.197], [10.215, 4.651, 16.909], [1.902, 1.936, 14.247], [6.206, 1.961, 15.78], [2.443, 9.553, 15.863], [0.266, 8.53, 10.728], [7.663, 4.481, 14.709]]}, "structure_after_r2SCAN": {"cell_angstrom": [10.5, 10.5, 29.0], "elements": "O Si O O O O O O O O O O O Si Si Si O O Si Si O O O O Si Si O Si Si O Si O Si O O O O Si O Si Si O O O Si O O O O O Si O O O O O O O Si O Si O Si O O Si Si Si Si O O O Hf O O Hf Hf O O O O O O O O O O O O Hf O O O Hf O Hf O O O O O O Hf O Hf O O Hf Hf Hf O O Hf O O O Hf Hf O O O O Hf O Hf Hf O Hf O Hf O Hf O O Hf Hf O O O Hf O O O Hf Al O O Al O Al Po O Po O O O O O O O O Al O Po Po O", "tags": "0110011100010000110011011111000110010011100000101001011000011110001100111112112222211121222111121121222111221121222211221121212211222112221112121111111111111111111111", "positions_angstrom": [[9.02, 7.674, 6.12], [7.032, 8.104, 13.488], [3.53, 9.008, 12.617], [6.569, 7.898, 8.73], [5.704, 0.952, 7.772], [5.116, 4.602, 14.334], [5.338, 2.436, 18.004], [2.707, 1.861, 9.566], [7.184, 9.766, 6.183], [5.627, 4.313, 5.554], [6.888, 3.154, 7.439], [1.351, 3.372, 11.254], [9.786, 10.264, 6.08], [10.114, 6.482, 6.458], [3.222, 9.884, 6.401], [6.782, 3.162, 5.811], [9.899, 10.081, 11.715], [4.591, 0.296, 14.209], [4.653, 4.762, 6.82], [9.652, 3.538, 6.095], [3.089, 7.043, 10.854], [0.846, 5.92, 10.644], [3.261, 10.345, 7.953], [5.926, 2.907, 9.79], [6.464, 4.982, 13.526], [2.277, 6.138, 9.793], [1.139, 8.012, 12.405], [0.29, 6.071, 16.235], [9.175, 4.836, 8.717], [6.327, 1.685, 5.32], [5.993, 0.391, 6.248], [7.129, 10.212, 10.043], [3.904, 0.099, 12.794], [0.166, 2.249, 5.953], [3.303, 5.57, 6.396], [8.644, 7.97, 10.477], [5.41, 5.811, 7.786], [2.508, 6.942, 6.813], [1.831, 9.936, 10.227], [5.513, 4.094, 10.857], [7.748, 8.816, 9.448], [2.224, 7.022, 8.405], [3.272, 8.268, 6.32], [9.987, 6.098, 8.05], [8.67, 9.215, 6.611], [1.891, 0.118, 5.779], [8.51, 8.324, 14.034], [4.352, 3.371, 7.657], [7.579, 1.012, 12.363], [10.084, 5.055, 5.648], [0.534, 0.724, 6.483], [9.657, 4.142, 10.07], [1.067, 7.062, 6.101], [2.571, 1.027, 12.877], [6.492, 4.102, 12.146], [8.748, 9.251, 8.232], [8.274, 3.358, 5.239], [9.363, 3.619, 7.678], [5.638, 2.512, 8.245], [4.006, 3.61, 11.278], [6.575, 10.448, 11.562], [6.637, 6.551, 13.2], [0.184, 4.53, 11.255], [4.597, 10.316, 5.68], [0.81, 0.624, 8.112], [6.348, 6.304, 8.986], [2.713, 3.273, 10.353], [2.75, 7.61, 12.383], [2.168, 0.381, 9.002], [7.698, 5.417, 8.981], [5.561, 5.631, 10.275], [2.666, 4.619, 9.388], [8.934, 7.282, 18.694], [0.385, 6.142, 19.125], [3.814, 3.639, 16.281], [1.737, 0.427, 23.089], [1.67, 7.801, 19.21], [7.696, 7.546, 16.769], [3.486, 6.826, 23.521], [3.486, 9.633, 23.462], [6.985, 9.635, 23.469], [6.988, 1.576, 23.52], [3.487, 4.384, 23.467], [6.648, 0.225, 19.143], [0.384, 9.644, 15.248], [2.875, 6.086, 18.896], [8.727, 4.43, 21.513], [7.529, 8.36, 19.758], [8.736, 7.152, 21.706], [8.736, 0.43, 23.092], [5.235, 9.678, 21.508], [3.536, 3.309, 19.719], [4.577, 6.356, 16.264], [4.861, 9.679, 19.194], [-0.15, 8.53, 19.848], [1.737, 5.678, 23.094], [-0.042, 3.382, 19.908], [6.93, 3.142, 19.927], [8.726, 9.679, 21.508], [-0.064, 1.626, 13.728], [6.985, 4.386, 23.475], [5.236, 4.43, 21.512], [5.238, 0.429, 23.093], [8.145, 5.558, 18.844], [5.842, 7.945, 16.486], [5.136, 7.797, 18.352], [3.486, 1.574, 23.519], [-0.012, 3.015, 21.994], [3.252, 2.177, 17.683], [3.122, 5.073, 14.978], [1.734, 4.426, 21.511], [7.694, 0.039, 15.852], [3.489, 8.264, 21.991], [1.738, 1.9, 21.702], [5.237, 7.151, 21.708], [1.734, 9.675, 21.506], [5.861, 3.818, 16.323], [8.65, 3.706, 19.076], [-0.016, 9.634, 23.459], [-0.012, 6.826, 23.519], [5.457, 4.894, 18.24], [8.801, 1.516, 18.621], [-0.013, 8.263, 21.99], [1.739, 3.629, 14.412], [6.987, 3.02, 21.996], [8.593, 10.198, 19.554], [6.988, 6.828, 23.522], [3.488, 3.015, 21.993], [1.655, 3.214, 17.895], [7.116, 1.361, 17.485], [-0.012, 1.575, 23.518], [8.735, 5.68, 23.097], [5.239, 1.902, 21.708], [7.688, 3.32, 17.206], [9.067, 8.98, 15.877], [5.238, 5.679, 23.097], [8.737, 1.903, 21.705], [-0.014, 4.384, 23.465], [1.999, 8.913, 17.585], [1.599, 4.465, 19.39], [1.893, 6.079, 16.186], [1.737, 7.149, 21.704], [3.529, 0.476, 18.673], [6.986, 8.269, 21.994], [4.381, 6.222, 18.085], [10.208, 7.411, 16.881], [6.653, 8.965, 12.178], [5.941, 0.152, 15.269], [3.045, 6.491, 13.48], [5.297, 3.655, 19.488], [9.533, 1.502, 11.964], [5.031, 0.462, 11.628], [9.67, 4.03, 14.781], [6.027, 8.73, 14.622], [9.075, 9.434, 17.843], [10.265, 5.942, 14.65], [5.307, 9.917, 16.838], [2.27, 1.125, 15.83], [9.816, 4.311, 12.568], [3.384, 8.488, 19.967], [10.092, 4.682, 16.772], [1.748, 1.88, 14.183], [6.081, 1.933, 15.663], [2.275, 9.544, 15.748], [0.244, 8.579, 10.694], [7.548, 4.503, 14.663]]}, "run_times": ["melt and quench of 2 cells with the learned potential PET-MAD, 64 runs (166 atoms): 2,505 to 5,119 s each on 4 vCPUs (AMD EPYC, Intel Xeon).", "r²SCAN relaxation, 127 runs (166 atoms): 404 to 3,787 s each on 16 vCPUs (AMD EPYC, Intel Xeon).", "HSE06 single point, 4 runs (166 atoms): 652 to 1,815 s each on 16 vCPUs (AMD EPYC, Intel Xeon)."]}